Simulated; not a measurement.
{"formula": "Y12Co6Sb", "space_group": "Im-3", "property": "magnetic ordering temperature, exchange couplings and magnons", "method": {"name": "r²SCAN linear response, with a classical Monte Carlo", "program": "The DFT code and UppASD 6.0.2"}, "notes": ["The spins are turned slightly, with all the electrons free to relax, and the energy is mapped on E = −Σ J e·e over pairs of unit vectors, so a positive J favours parallel spins.", "The Curie–Weiss temperature is much rougher than an ordering temperature, and can have the wrong sign where couplings compete.", "A coupling's neighbours are the number of such pairs that an atom of its first site has, on average.", "The values leave out spin–orbit coupling.", "The remaining notes are on the crystal's structure and ground state.", "r²SCAN puts the magnetic metals Cr, Fe and Co too low in energy beside many of their compounds, so one that has been made can seem unstable, most of all where that element is among its competing phases.", "r²SCAN can give a metal moments that are too large, or that the real one lacks, and can choose the wrong order."], "caution": "Some of these results are doubtful; see the notes after them.", "values": {"curie_temperature_K": 219, "mean_field_temperature_K": 343, "curie_weiss_temperature_K": 343, "model_keeps_the_order": true, "magnon_bandwidth_meV": 331, "mean_spins_by_hirshfeld_partitioning_μB": {"Co": 0.83}, "chief_couplings": [{"pair": "Co–Co", "distance_Å": 2.16, "neighbours": 1, "J_meV": 43.8}, {"pair": "Co–Co", "distance_Å": 3.94, "neighbours": 4, "J_meV": 2.7}, {"pair": "Co–Co", "distance_Å": 6.04, "neighbours": 4, "J_meV": 4.7}, {"pair": "Co–Co", "distance_Å": 6.26, "neighbours": 8, "J_meV": 1.1}, {"pair": "Co–Co", "distance_Å": 7.39, "neighbours": 4, "J_meV": -1.1}, {"pair": "Co–Co", "distance_Å": 9.73, "neighbours": 2, "J_meV": 1.4}, {"pair": "Co–Co", "distance_Å": 9.73, "neighbours": 4, "J_meV": 0.4}]}, "structure": {"cell": {"a": 9.729}, "sites": [["Y", "24g", 0, 0.1946, 0.3036], ["Co", "12e", 0.1109, 0, 0.5], ["Sb", "2a", 0, 0, 0]], "relaxed_in": "r²SCAN", "starting_structure": "a calculated one from the Alexandria database"}, "ground_state": {"method": "r²SCAN", "program": "dft", "energy_above_hull_meV_per_atom": 16, "magnetic_order": "ferrimagnetic"}, "notes_on_the_results": {"notes": ["In this calculation it is a metal. The moment on Y (0.32 μB) counts as induced, and not as a spin. Induced moments are by Hirshfeld's partitioning. The spins of Co are given the atoms' own moments, by Hirshfeld's partitioning, since the DFT code's figure for the moment that turns with each is much smaller, or of the other sign. The magnons depend on that choice, and are rough.", "All of one atom's couplings add up to: Co +88.7 meV. The model fades them out between 12 and 24 Å, and each sum is of the faded ones, though the chief couplings are given whole.", "In the model this order is stable against every small turn, so no spiral, canting or other order lies lower.", "Moments this small change their size as they turn, which the model leaves out, so the temperatures may be wrong by a factor of two or more.", "The magnons are from linear spin-wave theory without anisotropy, and the stiffness D of ħω = Dq² is 3220 meV Å². That is an exchange stiffness A of 3.2 pJ/m. The stiffness is for the crystal's own net moment, which is 0.23 times the sum of the model's spins. With the two so far apart, neither stiffness is given as a value. The higher magnons would be broadened by the electrons' spin flips. The model holds these small moments at a fixed size, so its magnons may be far off.", "The response is on a k-mesh of 216 points, with a smearing of 0.1 eV.", "A metal's distant couplings converge slowly. In our test on 142 metals of up to 16 atoms, by the force theorem, a k-mesh 1.5 times as fine, with the couplings faded out by 36 Å, changed the mean-field temperature by a median 1%. It changed those stiffnesses and magnon speeds that we would give as values by a median 3%, and one in ten by over 14%, and it reversed the order's stability against small turns in 9 of the metals."]}, "run_times": {"this_property": ["r²SCAN single point (19 atoms, 32 k-points, spin-polarised, light settings): 23 s on 4 vCPUs (Intel Xeon).", "r²SCAN single point with exchange couplings (19 atoms, 6×6×6 k-mesh, spin-polarised): 8.6 min on 16 vCPUs (Intel Xeon).", "UppASD, classical Heisenberg Monte Carlo temperature scan with the model's ground state and spin waves (6 spins and 2,307 couplings per cell, supercells of some thousands of spins): 6.4 min on 2 vCPUs (AMD EPYC).", "Together these used 2.5 vCPU-hours."]}}